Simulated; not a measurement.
{"formula": "Pd4Pt4Bi", "space_group": "I4/mmm", "property": "orbital make-up of the electronic states", "method": {"name": "r²SCAN, with Löwdin's projections of the states", "program": "our DFT code", "known_error": "In our tests on 61 crystals, our DFT code and VASP agreed within 0.05 eV on a centre and 1 point on a share nine times in ten, but another choice of orbitals often changes a share by 10 to 60% of itself, and typically moves a centre by 0.1 eV, or by 0.3 for an early metal's d and 0.7 for a metal's p."}, "notes": ["Our DFT code projects the states on free atoms' orbitals, made orthogonal by Löwdin's method, and our own script averages over energy, so counts and shares are approximate.", "A shell's centre is the mean energy of the middle 80% of its filled states, over all its element's atoms, and its marks are the means around their 10% and 90% points. Its count includes its share of the bonds, so a formally empty shell has one too.", "Energies are from the Fermi level, and states are counted down to −12 eV, or −17 for Bi 6s and Bi 6p. A shell may have gaps between its marks, so its centre is a mean and needn't be a level. Weight in a distant band can pull a mark far out, and the centre too.", "Densities of states are of both spins, and are converged to about 5%, except beside narrow peaks and in dips. Those at the Fermi level are averaged over about 0.1 eV, so beside a steep edge they take in its tail.", "The rest of the states lies in shells that aren't named, such as most elements' outer s, or in no orbital, as between the atoms. Most metals' empty p shells aren't projected on, so their neighbours' counts and shares take in part of that weight.", "These states are calculated without spin–orbit coupling, which would split Bi 6p and Pt 5d."], "values": {"filled_shells": {"Pd 4d": {"electrons_per_atom": 9.3, "centre_eV": -2.66, "lower_mark_eV": -4.9, "upper_mark_eV": -0.7}, "Pt 5d": {"electrons_per_atom": 9.0, "centre_eV": -3.0, "lower_mark_eV": -5.4, "upper_mark_eV": -0.6}, "Bi 6s": {"electrons_per_atom": 1.7, "centre_eV": -11.41, "lower_mark_eV": -12.6, "upper_mark_eV": -2.4}, "Bi 6p": {"electrons_per_atom": 2.9, "centre_eV": -4.85, "lower_mark_eV": -6.6, "upper_mark_eV": -1.8}}, "states_at_the_fermi_level_per_eV_per_atom": 0.95, "mean_states_per_eV_per_atom_in_ranges_from_the_fermi_level": {"−1.5 to 0 eV": 1.46, "−0.3 to 0 eV": 1.14, "0 to 0.3 eV": 0.73, "0 to 1.5 eV": 0.45}, "shares_at_the_fermi_level_percent": {"Pt 5d": 54, "Pd 4d": 35, "Bi 6p": 2, "Bi 6s": 2, "the rest": 8}, "states_at_the_fermi_level_per_eV_per_atom_of_its_element": {"Pd 4d": 0.75, "Pt 5d": 1.15, "Bi 6s": 0.16, "Bi 6p": 0.17}}, "structure": {"cell": {"a": 8.515, "c": 3.969}, "sites": [["Pd", "8h", 0.3306, 0.3306, 0], ["Pt", "8i", 0.3378, 0, 0], ["Bi", "2a", 0, 0, 0]], "relaxed_in": "r²SCAN", "starting_structure": "a calculated one from the Alexandria database"}, "ground_state": {"method": "r²SCAN", "program": "our DFT code", "energy_above_hull_meV_per_atom": 17, "magnetic_order": "none"}, "notes_on_the_results": {"notes": ["Within 1.5 eV of the Fermi level the density of states, per eV and atom and averaged over about 0.1 eV, is highest (1.97) at −0.90 eV. Within 1.5 eV of the Fermi level it is lowest (0.31) at +0.60 eV."]}, "run_times": {"this_property": ["Our DFT code, r²SCAN single point with density of states (9 atoms, 10×10×10 k-mesh, 18×18×18 k-mesh for the density of states): 32 s on 16 vCPUs (AMD EPYC)."]}}